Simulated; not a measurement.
{"formula": "MgGa2SiAs4", "space_group": "I-42m", "property": "point defect", "of": {"defect": "Al on Mg's site"}, "method": {"name": "r²SCAN supercell at one k-point, searched from several starting structures in PBEsol, corrected for its size, and set against HSE06's band edges", "program": "VASP 6.6.1, with our DFT code for the band edges and the permittivity, and pydefect 0.10.1 for the correction", "known_error": "Twenty donors' levels were 0.15 eV from measured ones on average, but the seven deeper than 0.1 eV were 0.4 off and the worst 1.4; formation energies were 0.5 eV off for Schottky and Frenkel pairs, nearly all in halides, and a like calculation of neutral oxygen vacancies was 0.8 eV off."}, "notes": ["Charges from +1 to −1 were calculated, in a supercell of 48 atoms whose images lie 10.7 Å apart. There, at one mean-value k-point, away from Γ, VASP relaxed ten defect structures with PBEsol, and then, with r²SCAN, the best at each charge that the defect held. A relaxation stops, often at its first step in the second functional, once it is predicted to gain under 4 meV more in the first or 8 meV in the second, and that gain is counted. One that runs out of steps may have up to 50 meV left. The size correction (after Kumagai and Oba) uses a static permittivity of 12.5.", "Only the nearest neighbours are listed, so longer bonds may be left out.", "The remaining notes are on the crystal's structure and ground state.", "The gap in r²SCAN is typically 20 to 30% too narrow, by our tests."], "caution": "Some of these results are doubtful; see the notes after them.", "structure": {"cell": {"a": 5.769, "c": 11.111}, "sites": [["Mg", "2a", 0, 0, 0], ["Ga", "4d", 0, 0.5, 0.25], ["Si", "2b", 0, 0, 0.5], ["As", "8i", 0.2341, 0.2341, 0.3751]], "relaxed_in": "r²SCAN", "starting_structure": "a calculated one from the Alexandria database"}, "values": {"host_band_gap_eV": 1.55, "stable_charges": [1, 0], "transition_levels": [{"charges": "+1/0", "above_valence_band_eV": 1.54, "below_conduction_band_eV": 0.01, "kind": "shallow donor"}], "formation_energy_with_fermi_level_at_valence_band_top_eV": {"+1": -0.61, "0": 0.93}, "formation_energy_with_fermi_level_in_mid_gap_eV": 0.16, "growth_for_these_energies": {"favours_the_defect": "most", "chemical_potentials_from_elements_at_0_K_eV": {"Al": -1.0, "Mg": -1.19}, "in_equilibrium_with": ["the phases into which the crystal would decompose, in its place", "solid MgSiAs₂ from the Materials Project", "solid AlAs from the Materials Project", "solid SiAs (structure by analogy)"]}}, "ground_state": {"method": "r²SCAN", "program": "our DFT code", "energy_above_hull_meV_per_atom": 14, "magnetic_order": "none"}, "notes_on_the_results": {"notes": ["Aligned by the mean electrostatic potential, HSE06's valence-band top lies 0.19 eV below r²SCAN's, and its conduction-band bottom 0.19 eV above r²SCAN's, whose gap is 1.18 eV with the supercell's settings. Unless it is said below, a deep level stays put while those edges move, so its depth changes by that edge's shift.", "The level (+1/0) is shallow: no deeper state of its electron was found by a search that began in PBEsol, and a hydrogen-like model with a calculated band mass of 0.12 free-electron masses binds it by roughly 0.011 eV.", "At a charge of +1, it has 4 As at 2.49 Å, where Mg had 4 As at 2.58 Å.", "These energies put the crystal 14 meV per atom above its competing phases of other formulas, which is within the functional's error, so it is taken as level with them, which narrows the chemical potentials' range or fixes them.", "At a charge of −1 the extra electrons spread widely from each of the search's usual starting structures that settled in PBEsol, whose conduction band lies too low. So three distorted starting structures were relaxed again at a k-point where that band lies 0.26 eV higher. The lowest structure that kept those electrons localised was relaxed in r²SCAN at the usual k-point, and kept them there too.", "With the Fermi level at the valence-band top, the formation energy is 3.38 eV at a charge of −1. By these runs that charge is never stable, and in a larger cell the defect may not keep it.", "With the Fermi level less than 0.61 eV above the valence-band top its energy is below zero, so it would form until it had pushed the Fermi level back."]}, "run_times": {"this_property": ["Our DFT code, r²SCAN single point (8 atoms, 75 k-points): 7 s on 4 vCPUs (AMD EPYC).", "Our DFT code, HSE06 single point with band energies (8 atoms, 75 k-points, bands at 2 k-points): 46 s on 16 vCPUs (AMD EPYC).", "Our DFT code, r²SCAN single point with band energies (8 atoms, 5×5×5 k-mesh, bands at 4 k-points): 8 s on 4 vCPUs (AMD EPYC).", "Our DFT code, r²SCAN DFPT Γ-point phonons, permittivity and Born charges with their ground state (8 atoms, 147 k-points, 8×8×8 k-mesh for the density and further k-points of its own for the field's response): 46 s on 16 vCPUs (AMD EPYC).", "pydefect, finite-size charge corrections, 10 runs: 2 to 3 s each on 4 vCPUs (AMD EPYC), summing to 23 s.", "Its runs, timed or not, include those on the perfect crystal, and any on an element, but not those behind its hull of competing phases."]}}